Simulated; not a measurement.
{"material": "amorphous SiO₂/largely crystalline HfO₂ with an oxide layer of 50% B and 50% Dy", "family": "dipole layers between amorphous silica and largely crystalline hafnia", "design": {"dopant": "B", "codopant": "Dy", "share": 50}, "added_cations_1e14_per_cm2": {"B": 3.63, "Dy": 3.63}, "method": "Learned potentials made this structure. NEP89 quenched the two films, and PET-MAD relaxed them, and then, with every mass set to 25 u, melted the middle of the stack at 5000 K, held it at 3200 K for 4.5 ps, cooled it to 1400 K in 9 ps and then to 100 K, and relaxed it. r²SCAN in our DFT code at 500 eV (PAW, Γ point, dipole correction) then relaxed it for up to 12 steps, towards 0.12 eV/Å. Atoms tagged 0 stayed where the potentials put them, and those tagged 2 moved as one body. The undoped stacks' and crystalline oxides' values were calculated beforehand in our DFT code, with the same PAW files. A threshold shift is the vacuum step of a blank, which is the same stack with a layer of HfO₂, less this stack's. The learned potential is poor for open 4f shells, so it melted Y in place of Dy, and only the DFT relaxation tells the two apart. There Dy is trivalent, with its 4f electrons held in the core, so their levels are left out of the gap.", "check_against_measurements": "This method missed its check: for six elements, differences between mean shifts were 0.32 V off, where 0.25 was allowed and predicting no change gives 0.44. That supports a large change's direction, and not its size. The other quantities are unchecked. No measured shift was compared for B. Measured with Dy alone, in other stacks: about −0.25 V from a 1 nm cap, of which an unknown share reached the interface (Van Elshocht et al., Journal of Vacuum Science and Technology B 27, 209, 2009).", "limits": "There is no silicon channel, gate metal or fixed charge, and the layer was put at the interface by hand. The potentials have no explicit long-range electrostatics. PET-MAD's energies favour large dipoles more than r²SCAN's do, so it probably exaggerates differences between layers. The slab's free faces can set its gap. The melt's height is fixed by an assumed volume for each oxide, which the added thickness mostly repeats.", "note": "This is one small glass. Its step scatters from glass to glass by 0.6 to 1.2 V, depending on the layer, so only the mean of many is a prediction. A state's shares are as our DFT code divides it among the atoms, and another division would give other shares.", "caution": "Some of these results are doubtful; see the notes after them.", "zero_of_the_shifts": "The blank only adds HfO₂ to HfO₂, which should shift nothing, yet its vacuum step lies 0.26 ± 0.05 V from that of the stack with no layer, for an unknown cause. So the zero of these shifts is unsure by about that much, and those from the blank were mostly more negative than the measured ones.", "threshold_shift_of_all_cells_V": {"mean": -0.361, "standard_error": 0.077, "cells": 128, "mean_from_the_stack_with_no_layer": -0.097}, "r2SCAN": {"vacuum_step_hafnia_less_silica_eV": -1.569, "slab_gap_eV": 4.149, "highest_filled_state_shares": {"O": 0.95, "Si": 0.02, "Hf": 0.01, "B": 0.0, "Dy": 0.01}, "lowest_empty_state_shares": {"O": 0.4, "Si": 0.0, "Hf": 0.6, "B": 0.0, "Dy": 0.0}, "threshold_shift_V": 0.218, "largest_force_left_eV_per_angstrom": 0.433, "dopants": {"B": {"effective_coordination_number": 2.95, "oxygen_bond_angstrom": 1.378, "share_of_its_oxygens_on_Si": 0.36, "share_of_its_oxygens_on_Hf": 0.36}, "Dy": {"effective_coordination_number": 5.09, "oxygen_bond_angstrom": 2.235, "share_of_its_oxygens_on_Si": 0.62, "share_of_its_oxygens_on_Hf": 0.31}}, "Si_O_Si_bridges": 42, "oxygens_on_one_Si": 12, "O_O_bonds": 0}, "structure_from_the_learned_potentials": {"cell_angstrom": [10.5, 10.5, 29.0], "elements": "O O O O Si O O Si O Si O Si O O O O O Si Si O O Si Si Si O Si O O O Si O O O Si Si O O O Si O Si O O Si O Si O O Si O O O O O Si O O O O O O Si O Si Si O O O Si O O Si O O Hf O O O O O Hf O Hf Hf O O O Hf Hf O Hf Hf O O Hf Hf O O O O O O O O O Hf O O Hf Hf O O O O O O O Hf O O O Hf Hf Hf O Hf Hf O O O Hf O O O Hf O O O Hf O Hf O Hf O O B Dy Dy O O B O O O B O O B O O Dy O Dy O", "tags": "11101010110011101010101001111111010100000111000000000001100111001111000111221212221211212222211111112212122121221211212111211122221221122111212211111111111111111111", "positions_angstrom": [[3.566, 5.408, 11.928], [7.954, 8.451, 9.72], [1.356, 0.043, 12.268], [5.884, 2.443, 5.65], [0.848, 1.512, 11.705], [0.564, 1.267, 5.564], [7.244, 1.722, 12.361], [8.22, 1.629, 8.45], [8.877, 6.092, 9.599], [4.201, 5.204, 10.465], [4.979, 0.571, 7.415], [3.121, 4.092, 7.832], [5.789, 0.375, 14.191], [0.147, 9.246, 9.658], [9.726, 7.784, 11.521], [8.508, 2.124, 5.41], [8.708, 10.265, 11.314], [9.2, 8.319, 6.027], [1.317, 8.195, 9.157], [8.0, 7.351, 5.421], [5.624, 1.076, 9.93], [5.835, 0.018, 8.668], [9.271, 9.006, 10.534], [1.862, 1.843, 8.927], [3.276, 1.653, 5.781], [4.297, 7.836, 9.205], [8.396, 2.022, 9.99], [3.199, 4.953, 9.202], [10.475, 5.449, 11.929], [10.106, 6.342, 10.688], [9.847, 1.855, 12.219], [0.867, 6.744, 9.721], [7.012, 6.582, 7.698], [7.228, 6.689, 14.987], [3.934, 6.487, 6.319], [2.856, 8.431, 9.696], [9.583, 1.3, 7.646], [5.411, 6.386, 5.625], [4.66, 1.943, 6.599], [0.157, 7.94, 5.378], [6.974, 6.236, 6.096], [2.255, 0.189, 14.837], [3.224, 1.957, 9.861], [8.515, 1.367, 11.471], [1.915, 0.639, 7.835], [9.534, 1.0, 6.043], [1.792, 3.168, 7.964], [2.84, 7.321, 5.46], [8.152, 7.243, 8.658], [7.395, 0.229, 8.262], [2.162, 9.77, 5.574], [4.149, 7.168, 7.761], [7.429, 4.682, 5.778], [3.195, 5.057, 6.544], [1.643, 8.293, 5.957], [4.668, 2.02, 12.263], [4.914, 6.658, 10.155], [9.048, 9.944, 5.776], [7.467, 2.858, 7.692], [5.878, 7.604, 14.595], [5.082, 3.794, 10.475], [5.953, 1.698, 13.33], [4.41, 3.12, 7.688], [1.981, 0.748, 6.19], [4.657, 2.204, 10.588], [0.756, 1.553, 10.06], [5.362, 9.054, 9.094], [1.806, 2.604, 12.279], [7.337, 3.072, 6.084], [9.196, 7.953, 7.63], [1.437, 8.235, 7.554], [1.527, 9.758, 13.677], [2.506, 0.94, 17.113], [0.424, 8.692, 19.963], [2.142, 0.615, 23.194], [0.389, 7.013, 23.619], [7.387, 3.391, 19.907], [2.145, 9.861, 21.61], [5.606, 8.863, 17.798], [5.643, 9.869, 21.607], [9.141, 0.616, 23.192], [5.642, 7.342, 21.808], [9.31, 10.188, 19.561], [5.642, 0.618, 23.191], [7.274, 8.767, 19.957], [10.497, 3.923, 16.384], [5.642, 2.092, 21.801], [7.261, 2.342, 18.069], [7.393, 8.455, 22.09], [7.393, 4.573, 23.564], [5.642, 5.868, 23.196], [0.394, 3.201, 22.092], [3.893, 4.572, 23.567], [0.344, 3.832, 19.919], [7.482, 7.42, 18.414], [1.54, 5.263, 16.38], [5.708, 6.358, 18.068], [9.377, 6.554, 18.676], [10.499, 9.425, 14.228], [7.598, 7.419, 16.403], [0.392, 4.571, 23.564], [9.143, 7.337, 21.798], [3.84, 0.754, 19.483], [7.395, 7.015, 23.618], [8.77, 2.146, 16.712], [7.393, 3.205, 22.09], [2.142, 7.334, 21.804], [9.107, 8.967, 18.026], [3.891, 8.453, 22.094], [9.027, 4.807, 19.553], [7.392, 9.823, 23.566], [0.391, 9.821, 23.561], [7.314, 5.932, 19.873], [2.142, 2.084, 21.803], [3.867, 3.36, 19.9], [3.992, 8.739, 19.917], [3.89, 7.014, 23.622], [5.588, 4.881, 19.466], [9.143, 2.087, 21.803], [6.909, 5.076, 15.103], [5.565, 3.523, 17.922], [2.196, 4.605, 19.478], [3.892, 3.204, 22.092], [3.96, 7.436, 18.18], [3.787, 5.952, 19.593], [2.106, 10.084, 19.478], [2.142, 5.864, 23.196], [5.642, 4.62, 21.609], [3.891, 1.764, 23.618], [3.893, 9.822, 23.568], [3.919, 2.19, 18.051], [7.391, 1.766, 23.616], [9.14, 9.865, 21.608], [3.28, 6.672, 16.434], [5.651, 10.12, 19.38], [9.143, 4.614, 21.606], [0.392, 1.762, 23.622], [8.515, 4.131, 17.726], [0.305, 7.787, 17.887], [0.412, 10.473, 16.339], [9.142, 5.867, 23.19], [0.379, 6.93, 16.075], [0.393, 8.45, 22.09], [2.144, 4.613, 21.611], [6.055, 2.971, 14.351], [5.874, 4.308, 14.658], [6.604, 9.572, 15.685], [0.023, 6.889, 13.664], [4.63, 4.824, 14.512], [2.178, 8.723, 17.995], [9.948, 10.026, 15.385], [0.473, 0.725, 19.404], [5.662, 1.026, 17.638], [2.616, 3.797, 17.622], [1.736, 0.378, 16.119], [8.468, 6.867, 14.015], [2.167, 8.279, 13.547], [9.344, 3.387, 16.836], [7.567, 0.753, 19.309], [1.917, 5.353, 14.413], [3.77, 6.885, 14.313], [8.641, 10.073, 15.539], [3.061, 3.834, 13.246], [1.418, 6.078, 18.366]]}, "structure_after_r2SCAN": {"cell_angstrom": [10.5, 10.5, 29.0], "elements": "O O O O Si O O Si O Si O Si O O O O O Si Si O O Si Si Si O Si O O O Si O O O Si Si O O O Si O Si O O Si O Si O O Si O O O O O Si O O O O O O Si O Si Si O O O Si O O Si O O Hf O O O O O Hf O Hf Hf O O O Hf Hf O Hf Hf O O Hf Hf O O O O O O O O O Hf O O Hf Hf O O O O O O O Hf O O O Hf Hf Hf O Hf Hf O O O Hf O O O Hf O O O Hf O Hf O Hf O O B Dy Dy O O B O O O B O O B O O Dy O Dy O", "tags": "11101010110011101010101001111111010100000111000000000001100111001111000111221212221211212222211111112212122121221211212111211122221221122111212211111111111111111111", "positions_angstrom": [[3.518, 5.482, 11.822], [7.924, 8.402, 9.741], [1.041, -0.322, 12.081], [5.884, 2.443, 5.65], [0.754, 1.245, 11.701], [0.564, 1.267, 5.564], [7.162, 1.624, 12.369], [8.22, 1.629, 8.45], [8.882, 6.029, 9.487], [4.231, 5.246, 10.405], [4.979, 0.571, 7.415], [3.121, 4.092, 7.832], [5.482, 0.121, 13.867], [0.117, 9.186, 9.651], [9.712, 7.63, 11.436], [8.508, 2.124, 5.41], [8.653, 10.183, 11.309], [9.2, 8.319, 6.027], [1.316, 8.173, 9.146], [8.0, 7.351, 5.421], [5.614, 1.106, 9.895], [5.835, 0.018, 8.668], [9.258, 8.929, 10.543], [1.862, 1.843, 8.927], [3.276, 1.653, 5.781], [4.294, 7.85, 9.194], [8.362, 1.974, 10.007], [3.198, 4.969, 9.183], [10.481, 5.232, 11.701], [10.123, 6.226, 10.539], [9.795, 1.749, 12.2], [0.889, 6.689, 9.628], [7.012, 6.582, 7.698], [6.905, 6.429, 14.646], [3.934, 6.487, 6.319], [2.848, 8.413, 9.71], [9.583, 1.3, 7.646], [5.411, 6.386, 5.625], [4.66, 1.943, 6.599], [0.157, 7.94, 5.378], [6.974, 6.236, 6.096], [1.951, -0.244, 14.688], [3.202, 2.049, 9.875], [8.439, 1.284, 11.479], [1.915, 0.639, 7.835], [9.534, 1.0, 6.043], [1.792, 3.168, 7.964], [2.84, 7.321, 5.46], [8.152, 7.243, 8.658], [7.395, 0.229, 8.262], [2.162, 9.77, 5.574], [4.149, 7.168, 7.761], [7.429, 4.682, 5.778], [3.195, 5.057, 6.544], [1.643, 8.293, 5.957], [4.605, 2.062, 12.157], [4.963, 6.678, 10.115], [9.048, 9.944, 5.776], [7.467, 2.858, 7.692], [5.577, 7.356, 14.226], [5.114, 3.846, 10.424], [5.787, 1.538, 13.233], [4.41, 3.12, 7.688], [1.981, 0.748, 6.19], [4.676, 2.26, 10.518], [0.778, 1.517, 10.077], [5.35, 9.068, 9.097], [1.808, 1.996, 12.557], [7.337, 3.072, 6.084], [9.196, 7.953, 7.63], [1.437, 8.235, 7.554], [1.233, 9.394, 13.485], [2.085, 0.624, 16.928], [0.071, 8.472, 19.544], [1.768, 0.392, 22.773], [0.015, 6.79, 23.198], [7.017, 3.142, 19.471], [1.771, 9.638, 21.189], [5.219, 8.626, 17.384], [5.269, 9.646, 21.186], [8.767, 0.393, 22.771], [5.268, 7.119, 21.386], [8.955, 9.966, 19.142], [5.268, 0.396, 22.77], [6.892, 8.529, 19.543], [10.157, 3.678, 15.976], [5.268, 1.869, 21.38], [6.896, 2.092, 17.613], [7.019, 8.232, 21.669], [7.019, 4.35, 23.143], [5.268, 5.645, 22.774], [0.02, 2.978, 21.671], [3.519, 4.349, 23.146], [-0.018, 3.582, 19.511], [7.155, 7.163, 18.043], [1.223, 4.99, 16.035], [5.376, 6.126, 17.677], [9.033, 6.286, 18.295], [10.201, 9.053, 14.023], [7.287, 7.21, 16.028], [0.018, 4.348, 23.143], [8.769, 7.114, 21.377], [3.507, 0.53, 19.147], [7.021, 6.792, 23.196], [8.435, 1.891, 16.297], [7.019, 2.982, 21.669], [1.768, 7.111, 21.383], [8.745, 8.704, 17.645], [3.517, 8.23, 21.673], [8.668, 4.531, 19.132], [7.018, 9.6, 23.144], [0.017, 9.598, 23.14], [6.971, 5.676, 19.476], [1.768, 1.861, 21.382], [3.512, 3.123, 19.499], [3.621, 8.509, 19.506], [3.516, 6.791, 23.201], [5.242, 4.642, 19.045], [8.769, 1.864, 21.382], [6.505, 4.87, 14.923], [5.194, 3.285, 17.503], [1.839, 4.362, 19.086], [3.518, 2.982, 21.671], [3.615, 7.195, 17.784], [3.44, 5.7, 19.175], [1.755, 9.884, 19.038], [1.768, 5.642, 22.775], [5.268, 4.397, 21.188], [3.517, 1.541, 23.197], [3.519, 9.6, 23.146], [3.568, 1.949, 17.694], [7.017, 1.543, 23.195], [8.766, 9.642, 21.186], [2.95, 6.389, 16.075], [5.287, 9.884, 18.972], [8.769, 4.391, 21.185], [0.018, 1.539, 23.201], [8.164, 3.879, 17.301], [-0.047, 7.535, 17.527], [-0.01, 10.252, 16.07], [8.768, 5.644, 22.769], [0.029, 6.639, 15.742], [0.019, 8.228, 21.668], [1.77, 4.39, 21.19], [5.845, 2.658, 14.42], [5.527, 3.997, 14.55], [6.248, 9.299, 15.352], [-0.264, 6.604, 13.482], [4.256, 4.402, 14.314], [1.825, 8.464, 17.589], [9.582, 9.757, 15.092], [0.103, 0.508, 19.049], [5.276, 0.775, 17.244], [2.254, 3.532, 17.236], [1.349, 0.057, 15.905], [8.128, 6.481, 13.648], [1.868, 7.933, 13.276], [9.007, 3.13, 16.417], [7.216, 0.516, 18.862], [1.594, 5.112, 14.08], [3.506, 6.606, 13.949], [8.27, 9.837, 15.151], [2.749, 3.745, 12.854], [1.068, 5.833, 18.006]]}, "notes_on_the_results": {"known_limit": "Where our DFT code holds a lanthanide's 4f shell in the core, it uses pslibrary's PAW files with an added f projector. That projector was set by agreement with VASP, so a repeat in VASP isn't wholly independent. "}, "run_times": ["melt and quench of 2 cells with the learned potential PET-MAD, 64 runs (164 atoms): 2,063 to 5,415 s each on 4 vCPUs (AMD EPYC, Intel Xeon).", "r²SCAN relaxation in our DFT code, 128 runs (164 atoms): 121 to 945 s each on 16 vCPUs (AMD EPYC, Intel Xeon).", "HSE06 single point in our DFT code, 4 runs (164 atoms): 488 to 1,310 s each on 16 vCPUs (AMD EPYC, Intel Xeon)."]}